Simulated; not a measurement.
{"title": "HBr breaking the Si–Si back bond of (*Si)(*SiH)₂SiH, on Si(110), with one H on each top Si atom", "sort": "cleavage of a back bond", "process": "chemical etching, by neutral molecules or atoms in a vacuum, with no ions, light or solvent", "equation": "(*Si)(*SiH)₂SiH + HBr(g) → (*SiH)₂SiHBr + *SiH", "notation": "A star marks an atom that is bound to the rest of the solid, a dot a dangling bond, and (g) one molecule or atom in the gas.", "surface": "Si(110), with one H on each top Si atom.", "molecules": ["HBr, hydrogen bromide"], "series": [{"series": "A molecule breaks one of a surface atom's bonds (the proton's relay: none; the surface: Si(110), with one H on each top Si atom; the site: 1; the bond: to *Si (a back bond); the atom's end groups: H; the atom's bonds to the solid: 3)", "what_changes": "the etchant", "here": "HBr"}, {"series": "A molecule breaks one of a surface atom's bonds (the etchant: HBr; the proton's relay: none; the surface: Si(110), with one H on each top Si atom; the site: 1; the atom's end groups: H; the atom's bonds to the solid: 3; the kind of bond: one to the solid)", "what_changes": "the bond", "here": "to *Si (a back bond)"}, {"series": "A molecule breaks one of a surface atom's bonds (the etchant: HBr; the proton's relay: none; the surface: Si(110), with one H on each top Si atom; the site: 1; the bond: to *Si (a back bond); the atom's bonds to the solid: 3)", "what_changes": "the atom's end groups", "here": "H"}, {"series": "A molecule breaks one of a surface atom's bonds (the etchant: HBr; the proton's relay: none; the atom's end groups: H; the atom's bonds to the solid: 3; the kind of bond: one to the solid)", "what_changes": "the surface and its site, and where an atom has unlike bonds the one that breaks", "here": "Si(110), with one H on each top Si atom; site 1; (*Si)(*SiH)₂SiH; bond to *Si (a back bond)"}], "method": {"slab": "The slab was cut from the bulk crystal, with 5 atomic layers and an H-capped back. The lowest layer and its H are held. For this record DFT relaxed all but the 24 held atoms of the slab's 84 (Si₆₀H₂₄), in a periodic cell of 11.53 by 10.87 Å at 90° (1.25 nm²) that is 25 Å high. The cell's sides and the held atoms' places were set beforehand, with our DFT code, another plane-wave PAW code.", "dft": "Plane-wave PAW DFT in VASP 6.6.1, with a cutoff of 500 eV, a 2×2 mesh of k-points shifted from Γ by 0.5 and 0.5 of a step, Gaussian smearing of 0.01 eV and a dipole correction. Each gas is one molecule in a box, at the same cutoff. The PAW datasets are VASP's Br_GW, H_GW and Si, whose projectors are applied in real space on slabs. Structures were converged on r²SCAN+rVV10's own forces, to 0.03 eV/Å unless a doubt says otherwise, by our optimiser, in which a learned potential only chooses the next point. Each energy is then a single point from a fresh start, with its total moment held at a whole number. Where a closed shell on a slab had orbitals that polarise easily, or a narrow gap, a start with opposed moments was tried too, and a triplet if that won, if the gap was narrow or, in r²SCAN+rVV10, if one atom had filled and empty levels close together. A molecule with a small gap was tried at other total moments. Other methods began from r²SCAN+rVV10's moments, and on a slab kept an open shell's total. The lowest state is given, and that search can miss a lower one. The values in HSE06-D3(BJ), rev-vdW-DF2 and RPBE are such single points on r²SCAN+rVV10's structures, and not those methods' own minima or saddles. RPBE has no dispersion term, so can put a state that dispersion binds, as it does a large adsorbed molecule, far too high. Short launches in RPBE start each run, seed its spins, and print the charges of r²SCAN+rVV10's orbitals, which they then hold still. Their energies and forces, of which VASP can warn, aren't used. HSE06's exact exchange is on VASP's coarser grid (PRECFOCK = Fast), which by an estimate puts about 1% of such cases off by 0.02 to 0.05 eV, or over 10% of a small value.", "search": "Paths were searched with the potential PET-MAD (PET-MAD-S 1.6, learned from r²SCAN without spin), with D3(BJ) added. From 1 choice of reacting atoms it relaxed 240 poses with the bonds half made, tried to climb from 3 of them to saddles, and drove the bonds from 78 other starts, and found 0 paths. One of the lowest paths was then tried in DFT. Each saddle has a negative curvature in DFT, and was followed down on both sides. A lower path, or another reaction altogether, may exist. Any barrier between the gas and the path's start wasn't searched for in DFT. Beside those counts, a second search from 24 new starts, with another learned potential, offered DFT one further path. The path that is given came from it. The lowest product was also sought by a second search, from new starts.", "clusters": "A value “on a cluster” is the slab's in HSE06-D3(BJ), plus the named method's less HSE06-D3(BJ)'s on H17BrSi7, which is cut from each structure around the reacting atoms, with H on its 13 cut bonds. A gas is its own cluster. Those runs are PySCF's, all-electron and scalar-relativistic (X2C), with density fitting and no counterpoise correction. The functionals are in x2c-TZVPPall with added diffuse functions, and the VV10 and rVV10 terms are evaluated on densities that were converged without them. CCSD(T) is on restricted Hartree–Fock orbitals in x2c-TZVPPall, with a frozen core, and without the empty natural orbitals that MP2 and HSE06 hardly fill. MP2 adds those orbitals and the step to x2c-QZVPPall with diffuse functions, without extrapolating. Whatever the cluster leaves out, such as most of a molecule's binding by dispersion, stays the hybrid's. As a test of the cut, the change from r²SCAN+rVV10 to HSE06-D3(BJ) in the barrier differs by 0.07 eV between cluster and slab, or 3% of that value. In six steps of deposition, ωB97M-V's values on a cluster lay a mean 0.07 eV (6%) from its values on the whole slab in our DFT code, mostly binding more, and 0.19 eV (25%) for one adsorption.", "zero_point_terms": "They are harmonic, from the vibrations of 12 atoms at and around the reacting bonds, with all the others held. DFT's are from central differences of 0.03 Å, which soften the turning of an X–H, so that a free H₂'s or HF's reads up to about 200i cm⁻¹. "}, "known_errors": ["Where 17 saddles from the same search were set against experiments, mostly for small molecules on silicon and metals, r²SCAN+rVV10's energy from the gas was off by 0.38 eV on average (70% of their mean size), and too low in 16. Against seven measured activation energies of eliminations from silanes, halodisilanes and germanes in the gas, r²SCAN+rVV10 with zero-point terms was off by 0.18 eV on average (8%), and missed our mark on the changes between like reactions (0.28 eV off, or about 100% of their mean size). On those molecules ωB97M-V (7%) and CCSD(T) (5%) met our marks. The highest step of one atom's removal didn't predict the measured activation energies of eight whole etches of Si and SiO₂, and missed our mark. Three of those, all by halogens or their atoms, had a stage for which no path to a stable product was found, and the other five were off by 0.8 eV on average (about 80%). These checks, and any counts of repeated searches, are from calculations in our DFT code, another code. The quickest 26 of 28 steps that were searched afresh in both codes had the same sort of outcome, though in one a search found only a part of the path. Their r²SCAN+rVV10 barriers and other energies differed by a mean 0.018 eV (under 2%), and by at most 0.05 eV but for two reaction energies (0.13 and 0.28 eV), whose searches probably found different products. The other 2 weren't compared.", "In a random 44 steps with a whole barrier, a harder search from another seed moved that by a mean 0.04 eV (3%), and lowered no highest saddle by over 0.05 eV, but in two it found only a barrier 0.3 or 0.5 eV (5 or 48%) higher. Of eight with a partial or stray path, it lowered one by 1.05 eV (75% of those barriers' mean). Of 11 with no barrier, it gave a saddle in one. ", "Energies are electronic ones, extrapolated to no smearing, with no zero-point, thermal or entropy terms and no spin–orbit coupling. They hold for this slab and coverage, and the slab's size wasn't varied for this case."], "reacting_bonds": {"mechanism_searched": "The reacting Si atom gains Br, and the Si atom from which it parts gains H.", "site_and_mechanism": "directly", "bonds_to_form": ["Si49–Br85", "Si46–H86"], "bonds_to_break": ["Br85–H86", "Si49–Si46"]}, "outcome": "One saddle was found on the path.", "values": [{"quantity": "barrier", "definition": "The energy of the saddle less that of the path's start.", "eV": {"r²SCAN+rVV10": 2.1, "CCSD(T) on a cluster": 2.38, "HSE06-D3(BJ)": 2.14, "rev-vdW-DF2": 1.96, "RPBE": 2.44, "ωB97M-V on a cluster": 2.36}, "agreement": "The slab's 3 methods with dispersion span 0.18 eV, or 9% of r²SCAN+rVV10's value.", "zero_point_term_to_add_eV": {"r²SCAN+rVV10": -0.05}}, {"quantity": "saddle's energy from the gas", "definition": "The energy of the saddle less that of the reactants apart. It's negative where the saddle lies below the gas's level.", "eV": {"r²SCAN+rVV10": 1.95, "CCSD(T) on a cluster": 2.22, "HSE06-D3(BJ)": 1.94, "rev-vdW-DF2": 1.79, "RPBE": 2.49, "ωB97M-V on a cluster": 2.22}, "agreement": "The slab's 3 methods with dispersion agree on the sign, and span 0.16 eV, or 8% of r²SCAN+rVV10's value. RPBE, without dispersion, has the same sign as r²SCAN+rVV10.", "zero_point_term_to_add_eV": {"r²SCAN+rVV10": -0.04}}, {"quantity": "reverse barrier", "definition": "The energy of the saddle less that of the path's end.", "eV": {"r²SCAN+rVV10": 2.39, "CCSD(T) on a cluster": 2.64, "HSE06-D3(BJ)": 2.37, "rev-vdW-DF2": 2.23, "RPBE": 2.47, "ωB97M-V on a cluster": 2.73}, "agreement": "The slab's 3 methods with dispersion span 0.16 eV, or 7% of r²SCAN+rVV10's value.", "zero_point_term_to_add_eV": {"r²SCAN+rVV10": -0.11}}, {"quantity": "largest rise", "definition": "Each method's own largest rise from one state to a later one, between the reactants and the products, among the states that it calculated. In r²SCAN+rVV10 it's from the path's start to the saddle.", "eV": {"r²SCAN+rVV10": 2.1, "CCSD(T) on a cluster": 2.38, "HSE06-D3(BJ)": 2.14, "rev-vdW-DF2": 1.96, "RPBE": 2.49, "ωB97M-V on a cluster": 2.36}, "agreement": "The slab's 3 methods with dispersion span 0.18 eV, or 9% of r²SCAN+rVV10's value.", "zero_point_term_to_add_eV": {"r²SCAN+rVV10": -0.05}}, {"quantity": "adsorption energy", "definition": "The energy of the path's start less that of the reactants apart. It's negative where the gas binds, before it reacts. Only places near the reacting sites were searched.", "eV": {"r²SCAN+rVV10": -0.14, "CCSD(T) on a cluster": -0.15, "HSE06-D3(BJ)": -0.2, "rev-vdW-DF2": -0.16, "RPBE": 0.05, "ωB97M-V on a cluster": -0.15}, "agreement": "The slab's 3 methods with dispersion agree on the sign, and span 0.06 eV, or 43% of r²SCAN+rVV10's value. RPBE, without dispersion, has the opposite sign to r²SCAN+rVV10.", "zero_point_term_to_add_eV": {"r²SCAN+rVV10": 0.01}}, {"quantity": "reaction energy", "definition": "The energy of the path's end less that of the reactants apart. It's negative where the step releases energy. The product is the minimum in which this path ends, and may not be the lowest.", "eV": {"r²SCAN+rVV10": -0.44, "CCSD(T) on a cluster": -0.42, "HSE06-D3(BJ)": -0.42, "rev-vdW-DF2": -0.44, "RPBE": 0.02, "ωB97M-V on a cluster": -0.51}, "agreement": "The slab's 3 methods with dispersion agree on the sign, and span 0.02 eV, or 5% of r²SCAN+rVV10's value.", "zero_point_term_to_add_eV": {"r²SCAN+rVV10": 0.07}}], "rate_constants": {"about": "log₁₀ of rates in s⁻¹ over one saddle at one site, by harmonic transition-state theory. Each takes its method's energies, and r²SCAN+rVV10's quantum vibrations of the atoms that the zero-point terms cover, with those under 50 cm⁻¹ raised to that. The spread is that of the methods with dispersion. It isn't the whole error, since tunnelling, other paths, anharmonic motion and the other atoms' entropy are left out. None is given where a barrier is too low for the theory, or from a molecule that the method binds by under 3kT. They haven't been checked against measurements, and aren't rates of growth or etching.", "tables": [{"of": "From the gas over the saddle. It's for a free site and an ideal gas at 1 Torr, and holds while adsorbed molecules mostly desorb again. None is given where they would mostly fill the site.", "rates": [{"celsius": 25, "log10_per_second": {"r²SCAN+rVV10": -29.7, "CCSD(T) on a cluster": -34.3, "HSE06-D3(BJ)": -29.6, "rev-vdW-DF2": -27.0, "RPBE": -38.8, "ωB97M-V on a cluster": -34.2}, "spread_in_decades": 7.3}, {"celsius": 250, "log10_per_second": {"r²SCAN+rVV10": -15.7, "CCSD(T) on a cluster": -18.3, "HSE06-D3(BJ)": -15.6, "rev-vdW-DF2": -14.1, "RPBE": -20.8, "ωB97M-V on a cluster": -18.2}, "spread_in_decades": 4.2}, {"celsius": 600, "log10_per_second": {"r²SCAN+rVV10": -8.1, "CCSD(T) on a cluster": -9.6, "HSE06-D3(BJ)": -8.0, "rev-vdW-DF2": -7.1, "RPBE": -11.1, "ωB97M-V on a cluster": -9.6}, "spread_in_decades": 2.5}]}, {"of": "From the path's start over the saddle. The molecule can desorb instead, so this doesn't rank gases by how readily they react.", "rates": [{"celsius": 25, "log10_per_second": {"r²SCAN+rVV10": -22.6, "CCSD(T) on a cluster": -27.3, "HSE06-D3(BJ)": -23.3, "rev-vdW-DF2": -20.2, "RPBE": null, "ωB97M-V on a cluster": -27.0}, "spread_in_decades": 7.1}, {"celsius": 250, "log10_per_second": {"r²SCAN+rVV10": null, "CCSD(T) on a cluster": -10.4, "HSE06-D3(BJ)": -8.2, "rev-vdW-DF2": -6.4, "RPBE": null, "ωB97M-V on a cluster": null}}]}, {"of": "Backwards from the path's end over the saddle.", "rates": [{"celsius": 25, "log10_per_second": {"r²SCAN+rVV10": -26.0, "CCSD(T) on a cluster": -30.3, "HSE06-D3(BJ)": -25.6, "rev-vdW-DF2": -23.3, "RPBE": -27.3, "ωB97M-V on a cluster": -31.7}, "spread_in_decades": 8.4}, {"celsius": 250, "log10_per_second": {"r²SCAN+rVV10": -9.2, "CCSD(T) on a cluster": -11.6, "HSE06-D3(BJ)": -8.9, "rev-vdW-DF2": -7.6, "RPBE": -9.9, "ωB97M-V on a cluster": -12.4}, "spread_in_decades": 4.8}, {"celsius": 600, "log10_per_second": {"r²SCAN+rVV10": -0.2, "CCSD(T) on a cluster": -1.6, "HSE06-D3(BJ)": 0.0, "rev-vdW-DF2": 0.7, "RPBE": -0.6, "ωB97M-V on a cluster": -2.1}, "spread_in_decades": 2.8}]}]}, "notes": ["A separate search over sites and conformers found no product of this equation alone that lies more than 0.05 eV below this path's."], "states": {"about": "All of these are r²SCAN+rVV10's, unless a key names another method. An atom's number is its place in the cell, and a bonded neighbour is any atom within about 1.3 times the sum of the covalent radii, which at a saddle can be a mere contact. Energies count from the surface before the step, with any arriving gas far away. An imaginary wavenumber is from DFT's curvature along a direction that the optimiser's model gave, so its size is roughly a lower limit. Stiff vibrations are the harmonic ones above 1300 cm⁻¹, of the atoms around the reacting bonds alone. A slab's gap and edges are those of the whole thin slab at its k-points, surface states and underside included, so they aren't the material's own. Those points omit Γ, so they can overstate even the slab's gap, and serve only to compare states. Where a molecule has no bound empty level, its LUMO is a state of its box. The dipole is the whole cell's, and is positive where its positive end is on top. Bader's charges are left out where their basins were doubtful, and on a slab with covalent bonds between like atoms, where their signs can mislead. Hirshfeld's are on another scale, and are usually several times smaller. ", "in_order": [{"state": "the surface before the step", "is": "a minimum", "lengths_Å": {"Si49–Si46": 2.35}, "stiff_vibrations_per_cm": [2145, 2145, 2150], "bonded_neighbours_Å": {"Si46": "Si49 2.35, Si28 2.35, Si37 2.35, Si39 2.35", "Si49": "H73 1.49, Si56 2.34, Si58 2.34, Si46 2.35"}, "hirshfeld_charges_e": {"Si46": 0.0, "Si49": 0.07}, "gap_eV": {"r²SCAN+rVV10": 2.07, "HSE06-D3(BJ)": 2.51}, "band_edges_from_the_vacuum_eV": {"r²SCAN+rVV10": {"highest_filled": -5.31, "lowest_empty": -3.23}, "HSE06-D3(BJ)": {"highest_filled": -5.54, "lowest_empty": -3.03}}, "dipole_e_Å": 0.0}, {"state": "the arriving gas", "is": "a molecule of HBr", "lengths_Å": {"Br85–H86": 1.42}, "stiff_vibrations_per_cm": [2650], "bonded_neighbours_Å": {"Br85": "H86 1.42", "H86": "Br85 1.42"}, "hirshfeld_charges_e": {"Br85": -0.09, "H86": 0.09}, "homo_lumo_gap_eV": {"r²SCAN+rVV10": 6.77, "HSE06-D3(BJ)": 7.31}}, {"state": "the path's start", "is": "a minimum", "energy_eV": -0.14, "lengths_Å": {"Si49–Br85": 4.69, "Si46–H86": 4.54, "Br85–H86": 1.43, "Si49–Si46": 2.35}, "stiff_vibrations_per_cm": [2075, 2150, 2152, 2499], "bonded_neighbours_Å": {"Si46": "Si49 2.35, Si28 2.35, Si37 2.35, Si39 2.35", "Si49": "H73 1.50, Si56 2.34, Si58 2.34, Si46 2.35", "Br85": "H86 1.43", "H86": "Br85 1.43"}, "hirshfeld_charges_e": {"Si46": 0.0, "Si49": 0.07, "Br85": -0.07, "H86": 0.06}, "gap_eV": {"r²SCAN+rVV10": 2.07, "HSE06-D3(BJ)": 2.51}, "dipole_e_Å": -0.17}, {"state": "the saddle", "is": "a saddle", "energy_eV": 1.95, "lengths_Å": {"Si49–Br85": 2.99, "Si46–H86": 1.92, "Br85–H86": 1.88, "Si49–Si46": 2.82}, "angles_deg": {"H86–Br85–Si49": 33, "Si46–Si49–Br85": 78, "Br85–H86–Si46": 148, "Si49–Si46–H86": 37}, "imaginary_wavenumber_per_cm": 742, "stiff_vibrations_per_cm": [2148, 2149, 2185], "bonded_neighbours_Å": {"Si46": "Si39 2.37, Si37 2.37, Si28 2.41, Si49 2.82", "Si49": "H73 1.48, H86 1.75, Si56 2.32, Si58 2.32, Si46 2.82", "Br85": "H86 1.88", "H86": "Si49 1.75, Br85 1.88"}, "hirshfeld_charges_e": {"Si46": 0.06, "Si49": 0.12, "Br85": -0.11, "H86": -0.02}, "gap_eV": {"r²SCAN+rVV10": 1.77, "HSE06-D3(BJ)": 2.21}, "dipole_e_Å": -0.32}, {"state": "the path's end", "is": "a minimum", "energy_eV": -0.44, "lengths_Å": {"Si49–Br85": 2.25, "Si46–H86": 1.49, "Br85–H86": 2.93, "Si49–Si46": 4.03}, "stiff_vibrations_per_cm": [2136, 2137, 2149, 2173], "bonded_neighbours_Å": {"Si46": "H86 1.49, Si28 2.34, Si37 2.35, Si39 2.35", "Si49": "H73 1.49, Br85 2.25, Si58 2.37, Si56 2.37", "Br85": "Si49 2.25", "H86": "Si46 1.49"}, "hirshfeld_charges_e": {"Si46": 0.05, "Si49": 0.16, "Br85": -0.05, "H86": -0.09}, "gap_eV": {"r²SCAN+rVV10": 2.11, "HSE06-D3(BJ)": 2.54}, "dipole_e_Å": -0.13}]}, "structures": {"about": "Positions in Å of the reacting groups and the atoms that hold them, with the vacuum along +z. The minima and saddles are r²SCAN+rVV10's. The slab is periodic in its plane, so two bonded atoms may be printed a cell apart.", "the path's start": "Si28 5.77 4.08 11.04; Si37 3.84 1.35 12.95; Si39 7.69 1.35 12.95; Si46 5.77 2.71 12.95; Si49 5.77 4.09 14.84; Si56 3.84 5.43 14.87; Si58 7.69 5.43 14.87; H73 5.77 3.22 16.06; Br85 5.77 1.39 18.67; H86 5.77 2.13 17.45", "the saddle": "Si28 5.76 4.07 11.13; Si37 3.83 1.33 13.04; Si39 7.70 1.33 13.04; Si46 5.76 2.69 13.11; Si49 5.77 4.54 15.24; Si56 3.73 5.57 14.81; Si58 7.80 5.57 14.81; H73 5.77 4.61 16.72; Br85 5.76 1.92 16.68; H86 5.76 2.80 15.02", "the path's end": "Si28 5.77 4.07 11.01; Si37 3.84 1.34 12.97; Si39 7.69 1.34 12.97; Si46 5.77 2.68 12.88; Si49 5.77 5.13 16.08; Si56 3.72 5.64 15.01; Si58 7.81 5.64 15.01; H73 5.77 6.00 17.29; Br85 5.77 3.06 16.94; H86 5.77 3.60 14.06"}, "run_times": ["search for the step's paths with the learned potential PET-MAD and D3(BJ), 2 runs (86 atoms): 2,916 to 4,934 s each on 16 vCPUs (AMD EPYC).", "starts for a second search with the learned potential PET-MAD and D3(BJ), 2 runs (86 atoms): 202 to 220 s each on 8 vCPUs (AMD EPYC).", "searches for saddles and their ends with a learned potential, and not DFT, 2 runs (86 atoms): 24 to 31 s each on one shared H100.", "single points on a second search's paths with the learned potential PET-MAD and D3(BJ), 2 runs (86 atoms): 29 to 40 s each on 4 vCPUs (AMD EPYC, Intel Xeon).", "search for the lowest product with the learned potential PET-MAD and D3(BJ) (86 atoms): 156 s on 16 vCPUs (AMD EPYC).", "first guesses at the step's saddles with the learned potential PET-MAD and D3(BJ) (86 atoms): 195 s on 16 vCPUs (AMD EPYC).", "relaxations with a learned potential, and not DFT (86 atoms): 47 s on one shared H100.", "checks of the proposed structures with the learned potential PET-MAD and D3(BJ) (86 atoms): 17 s on 8 vCPUs (Intel Xeon).", "single points of a molecule or a capped cluster in HSE06-D3(BJ), ωB97M-V, r²SCAN+rVV10, in a triple-zeta basis, in PySCF, 5 runs (2 to 25 atoms): 10 to 279 s each on 8 vCPUs (AMD EPYC, Intel Xeon).", "CCSD(T) of a molecule or a capped cluster in a triple-zeta basis, with MP2 in a quadruple-zeta one, in PySCF, 4 runs (23 to 25 atoms): 531 to 1,394 s each on 16 vCPUs (AMD EPYC, Intel Xeon).", "CCSD(T) of a molecule or a capped cluster in a triple-zeta basis, with MP2 in a quadruple-zeta one, in PySCF (2 atoms): 9 s on 8 vCPUs (AMD EPYC)."]}